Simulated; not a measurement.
{"formula": "Cu3MoCl9", "space_group": "Cc", "property": "orbital make-up of the electronic states", "method": {"name": "r²SCAN+rVV10, with Löwdin's projections of the states", "program": "our DFT code", "known_error": "In our tests on 61 crystals, our DFT code and VASP agreed within 0.05 eV on a centre and 1 point on a share nine times in ten, but another choice of orbitals often changes a share by 10 to 60% of itself, and typically moves a centre by 0.1 eV, or by 0.3 for an early metal's d and 0.7 for a metal's p."}, "notes": ["Our DFT code projects the states on free atoms' orbitals, made orthogonal by Löwdin's method, and our own script averages over energy, so counts and shares are approximate.", "A shell's centre is the mean energy of the middle 80% of its filled states, over all its element's atoms, and its marks are the means around their 10% and 90% points. Its count includes its share of the bonds, so a formally empty shell has one too.", "Energies are from the Fermi level, and states are counted down to −12 eV, or −17 for Mo 4d and Cl 3p. A shell may have gaps between its marks, so its centre is a mean and needn't be a level. Weight in a distant band can pull a mark far out, and the centre too.", "Densities of states are of both spins, and are converged to about 5%, except beside narrow peaks and in dips. Those at the Fermi level are averaged over about 0.1 eV, so beside a steep edge they take in its tail.", "The rest of the states lies in shells that aren't named, such as most elements' outer s, or in no orbital, as between the atoms. Most metals' empty p shells aren't projected on, so their neighbours' counts and shares take in part of that weight.", "The remaining notes are on the crystal's structure and ground state.", "r²SCAN binds monovalent Cu in halides too weakly against divalent Cu and the metal, by 0.3 to 0.5 eV for each Cu atom in our tests against measurement. So it makes the real CuCl, CuBr and CuI unstable, and halides with less Cu too stable.", "Without a U, r²SCAN+rVV10 can turn an insulating oxide or halide with moments into a metal.", "r²SCAN+rVV10 can give a metal moments that are too large, or that the real one lacks, and can choose the wrong order."], "structure": {"cell": {"a": 15.535, "b": 8.823, "c": 12.158, "beta": 129.04}, "sites": [["Cu", "4a", 0, 0.0514, 0], ["Cu", "4a", 0.0639, 0.3453, 0.8752], ["Cu", "4a", 0.3838, 0.1485, 0.6244], ["Mo", "4a", 0.2064, 0.3286, 0.6971], ["Cl", "4a", 0.0491, 0.1798, 0.6131], ["Cl", "4a", 0.0718, 0.4777, 0.0484], ["Cl", "4a", 0.1187, 0.1178, 0.9678], ["Cl", "4a", 0.2082, 0.4213, 0.8829], ["Cl", "4a", 0.2104, 0.2426, 0.5159], ["Cl", "4a", 0.3226, 0.1379, 0.8384], ["Cl", "4a", 0.344, 0.489, 0.2667], ["Cl", "4a", 0.3994, 0.0886, 0.1745], ["Cl", "4a", 0.4802, 0.3411, 0.6494]], "relaxed_in": "r²SCAN+rVV10", "starting_structure": "a calculated one from the Alexandria database"}, "values": {"filled_shells": {"Cu 3d": {"electrons_per_atom": 9.5, "centre_eV": -1.78, "lower_mark_eV": -3.9, "upper_mark_eV": -0.6}, "Mo 4d": {"electrons_per_atom": 4.6, "centre_eV": null, "lower_mark_eV": null, "upper_mark_eV": -0.5}, "Cl 3p": {"electrons_per_atom": 5.4, "centre_eV": -3.4, "lower_mark_eV": -5.3, "upper_mark_eV": -1.1}}, "states_at_the_fermi_level_per_eV_per_atom": 0.3, "mean_states_per_eV_per_atom_in_ranges_from_the_fermi_level": {"−1.5 to 0 eV": 1.11, "−0.3 to 0 eV": 0.41, "0 to 0.3 eV": 0.44, "0 to 1.5 eV": 0.3}, "shares_at_the_fermi_level_percent": {"Cl 3p": 36, "Cu 3d": 36, "Mo 4d": 25, "the rest": 3}, "states_at_the_fermi_level_per_eV_per_atom_of_its_element": {"Cu 3d": 0.46, "Mo 4d": 0.98, "Cl 3p": 0.16}}, "ground_state": {"method": "r²SCAN+rVV10", "program": "our DFT code", "energy_above_hull_meV_per_atom": 94, "magnetic_order": "ferrimagnetic"}, "notes_on_the_results": {"notes": ["Part of Mo 4d lies far down, among the s bands, which pull its lower mark down to −9.2 eV, and can pull its centre too, which comes out at −3.85 eV, so neither is given as a value.", "Within 1.5 eV of the Fermi level the density of states, per eV and atom and averaged over about 0.1 eV, is highest (1.94) at the lower end of that range. Unaveraged, it is under 0.002, as in a gap or a very light band, from about +0.53 to +1.02 eV."]}, "run_times": {"this_property": ["Our DFT code, r²SCAN+rVV10 single point with density of states (26 atoms, 5×5×5 k-mesh, 9×9×9 k-mesh for the density of states, spin-polarised): 22 min on 16 vCPUs (Intel Xeon)."]}}